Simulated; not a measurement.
{"material": "monolayer WSSe (S side down) on Ti(0001)", "family": "contacts to monolayer semiconductors", "design": {"channel": "S-down-WSSe", "contact": "Ti", "face": null}, "system": "monolayer WSSe (S side down) on Ti(0001)", "channel": "WSSe (S side down)", "contact": "Ti", "contact_structure": "hcp", "contact_face": "(0001)", "method": "One unstrained sheet on a slab of the contact, relaxed in r²SCAN+rVV10 by our DFT code, with 0.1 eV of Gaussian smearing, from a structure that the learned potential PET-MAD had chosen and relaxed. The free sheet's HSE06 band edges, with spin–orbit shifts from r²SCAN in VASP, are placed by the electrostatic potential at the sheet's innermost atoms. The values are the cells' weighted mean.", "check_against_measurements": {"summary": "Against published spectra of 18 monolayers on clean conductors (such as those of Bruix et al.), hole barriers were 0.20 eV off (root mean square, and 0.64 at worst), and the change from one channel to another 0.13 eV off, while three monolayer transistors' electron barriers (Xing et al. and Liu et al.) were 0.16 to 0.63 eV under the calculated ones. The change from one contact to another is much less sure: in those spectra it was 0.23 eV off, no better than predicting no change (0.20), and in devices, mostly of thicker flakes that were calculated as one sheet, it was 0.34 eV off against 0.42, a gain that rests on one laboratory's series, with only 5 of 14 large calculated changes measured at half their size or more. One more measured contact gave no result, as its relaxation didn't settle. A later comparison, with one spectrum each of MoSSe, WSSe, PtTe₂, phosphorene, arsenene and PbI₂ (such as that of Sakano et al.), was worse: their hole barriers were 0.38 eV off (0.73 for phosphorene), and a change of channel 0.41 eV, against 0.73 for predicting none. Beyond those, only the dichalcogenides of Mo and W, PtSe₂, InSe and GaSe were compared. The other properties, the metallic compounds and most of the other contacts weren't.", "properties": {"electron barrier": {"bar": "missed, with an error of 0.23 eV in a change of contact in spectra, against 0.20 for predicting no change, though it met the bar in devices and, over all the spectra, for a change of channel", "least_change_taken_as_resolved": "0.45 eV"}, "hole barrier": {"bar": "missed, with an error of 0.23 eV in a change of contact in spectra, against 0.20 for predicting no change, though it met the bar in devices and, over all the spectra, for a change of channel", "least_change_taken_as_resolved": "0.45 eV"}}, "failed": {"a barrier's change between two contacts, against spectra": "an error in a change of 0.23 eV, against a bar of 0.40 and 0.20 for predicting no change, though it beat that against devices"}}, "limits": "This is an ideal, clean and static contact to an undoped sheet, unlike a metal that is evaporated straight onto one. The free sheet's edges are moved rigidly, which leaves out the contact's screening of the gap and the mixing of their states. Barriers read from transistors can be far lower. Only pure Fe, Co and Ni have spin, and no charge density wave is looked for, though a contact's free top layer can relax into one. The sheet can shift one thin slab's work function by up to about 0.3 eV.", "notes": ["its edges are moved with the potential at its middle, so once carriers enter a band that lies on one side, the barriers can be off by about 0.3 eV"], "caution": "Some of these results are doubtful; see the notes after them.", "definitions": "The electron barrier is the sheet's conduction edge less the Fermi level, and the hole barrier the Fermi level less its valence edge. The spacing is between the two facing planes of atoms. The work of separation parts the two without letting either relax.", "free_sheet": {"structure": "Janus 2H", "lattice_A": [3.233, 3.233], "ionisation_energy_eV": 5.964, "electron_affinity_eV": 4.034}, "values": {"electron_barrier_eV": 0.744, "hole_barrier_eV": 1.186, "work_function_of_slab_underside_eV": 4.659, "vacuum_level_change_on_adding_sheet_eV": -0.646, "rigid_work_of_separation_J_per_m2": 2.308, "spacing_between_outer_planes_A": 2.014}, "cells": [{"contact_thickness": "4 planes", "contact_strains": [-0.0047, -0.0047], "area_A2": 117.67, "weight": 0.5, "values": {"electron_barrier_eV": 0.759, "hole_barrier_eV": 1.171, "work_function_of_slab_underside_eV": 4.661, "vacuum_level_change_on_adding_sheet_eV": -0.629, "rigid_work_of_separation_J_per_m2": 2.33, "spacing_between_outer_planes_A": 2.007}, "largest_force_eV_per_A": 0.026, "structure_from_learned_potential": {"cell_A": [[-3.233, 11.199, 0.0], [-8.082, -8.4, 0.0], [0.0, 0.0, 26.268]], "symbols": ["W", "S", "Se", "W", "S", "Se", "W", "S", "Se", "W", "S", "Se", "W", "S", "Se", "W", "S", "Se", "W", "S", "Se", "W", "S", "Se", "W", "S", "Se", "W", "S", "Se", "W", "S", "Se", "W", "S", "Se", "W", "S", "Se", "Ti", "Ti", "Ti", "Ti", "Ti", "Ti", "Ti", "Ti", "Ti", "Ti", "Ti", "Ti", "Ti", "Ti", "Ti", "Ti", "Ti", "Ti", "Ti", "Ti", "Ti", "Ti", "Ti", "Ti", "Ti", "Ti", "Ti", "Ti", "Ti", "Ti", "Ti", "Ti", "Ti", "Ti", "Ti", "Ti", "Ti", "Ti", "Ti", "Ti", "Ti", "Ti", "Ti", "Ti", "Ti", "Ti", "Ti", "Ti", "Ti", "Ti", "Ti", "Ti", "Ti", "Ti", "Ti", "Ti", "Ti", "Ti", "Ti", "Ti", "Ti", "Ti", "Ti", "Ti"], "positions_A": [[-10.568, -0.815, 17.514], [-10.538, 1.131, 15.871], [-10.536, 1.044, 19.19], [-12.189, 1.928, 17.505], [-12.175, 3.775, 15.837], [-12.163, 3.796, 19.155], [-13.785, 4.682, 17.45], [-13.744, 6.59, 15.857], [-13.734, 6.545, 19.151], [-8.896, 1.951, 17.484], [-8.785, 3.808, 15.89], [-8.902, 3.788, 19.189], [-10.517, 4.677, 17.464], [-10.534, 6.528, 15.857], [-10.575, 6.532, 19.167], [-12.153, 7.523, 17.46], [-12.252, 9.452, 15.865], [-12.195, 9.368, 19.176], [-7.221, 4.685, 17.544], [-7.249, 6.547, 16.042], [-7.32, 6.538, 19.268], [-8.938, 7.454, 17.53], [-9.063, 9.261, 15.888], [-8.986, 9.329, 19.207], [-10.591, 10.278, 17.486], [-10.523, 12.154, 15.911], [-10.53, 12.161, 19.168], [-4.038, 4.71, 17.513], [-4.1, 6.643, 16.014], [-4.032, 6.566, 19.246], [-5.693, 7.501, 17.612], [-5.744, 9.306, 16.003], [-5.702, 9.399, 19.25], [-7.363, 10.222, 17.517], [-7.324, 12.031, 15.857], [-7.281, 12.128, 19.166], [-8.881, 13.062, 17.484], [-8.797, 14.902, 15.894], [-8.849, 14.922, 19.208], [-2.361, 8.017, 14.049], [-4.489, 6.226, 13.725], [-1.52, 5.441, 13.844], [-6.733, 4.238, 13.906], [-3.767, 3.557, 13.844], [-0.787, 2.798, 13.949], [-8.662, 1.957, 14.149], [-5.719, 1.57, 14.109], [-2.724, 0.831, 13.833], [-0.003, -0.18, 13.848], [-7.474, -0.757, 14.145], [-4.523, -1.166, 14.074], [-1.933, -2.161, 13.726], [-6.675, -3.408, 13.861], [-4.038, -4.158, 13.725], [-6.201, -6.304, 13.833], [-9.295, -1.167, 11.599], [-3.233, 5.133, 11.599], [-8.487, -3.966, 11.599], [-5.254, 3.033, 11.599], [-2.425, 2.333, 11.599], [-7.678, -6.766, 11.599], [-7.274, 0.933, 11.599], [-4.445, 0.233, 11.599], [-1.616, -0.467, 11.599], [-10.103, 1.633, 11.599], [-6.466, -1.867, 11.599], [-3.637, -2.566, 11.599], [-4.041, 7.933, 11.599], [-5.658, -4.666, 11.599], [-6.062, 5.833, 11.599], [-8.082, 3.733, 11.599], [-2.425, 8.4, 9.188], [-4.445, 6.3, 9.188], [-1.616, 5.6, 9.188], [-6.466, 4.2, 9.188], [-3.637, 3.5, 9.188], [-0.808, 2.8, 9.188], [-8.487, 2.1, 9.188], [-5.658, 1.4, 9.188], [-2.829, 0.7, 9.188], [0.0, 0.0, 9.188], [-7.678, -0.7, 9.188], [-4.85, -1.4, 9.188], [-2.021, -2.1, 9.188], [-6.87, -3.5, 9.188], [-4.041, -4.2, 9.188], [-6.062, -6.3, 9.188], [-9.295, -1.167, 7.0], [-3.233, 5.133, 7.0], [-8.487, -3.966, 7.0], [-5.254, 3.033, 7.0], [-2.425, 2.333, 7.0], [-7.678, -6.766, 7.0], [-7.274, 0.933, 7.0], [-4.445, 0.233, 7.0], [-1.616, -0.467, 7.0], [-10.103, 1.633, 7.0], [-6.466, -1.867, 7.0], [-3.637, -2.566, 7.0], [-4.041, 7.933, 7.0], [-5.658, -4.666, 7.0], [-6.062, 5.833, 7.0], [-8.082, 3.733, 7.0]]}, "structure_after_dft": {"cell_A": [[-3.233, 11.199, 0.0], [-8.082, -8.4, 0.0], [0.0, 0.0, 26.268]], "symbols": ["W", "S", "Se", "W", "S", "Se", "W", "S", "Se", "W", "S", "Se", "W", "S", "Se", "W", "S", "Se", "W", "S", "Se", "W", "S", "Se", "W", "S", "Se", "W", "S", "Se", "W", "S", "Se", "W", "S", "Se", "W", "S", "Se", "Ti", "Ti", "Ti", "Ti", "Ti", "Ti", "Ti", "Ti", "Ti", "Ti", "Ti", "Ti", "Ti", "Ti", "Ti", "Ti", "Ti", "Ti", "Ti", "Ti", "Ti", "Ti", "Ti", "Ti", "Ti", "Ti", "Ti", "Ti", "Ti", "Ti", "Ti", "Ti", "Ti", "Ti", "Ti", "Ti", "Ti", "Ti", "Ti", "Ti", "Ti", "Ti", "Ti", "Ti", "Ti", "Ti", "Ti", "Ti", "Ti", "Ti", "Ti", "Ti", "Ti", "Ti", "Ti", "Ti", "Ti", "Ti", "Ti", "Ti", "Ti", "Ti", "Ti", "Ti"], "positions_A": [[-10.864, -0.821, 17.525], [-10.851, 1.2, 15.766], [-10.914, 1.122, 19.108], [-12.51, 2.177, 17.446], [-12.503, 3.91, 15.661], [-12.526, 3.851, 19.294], [-14.034, 4.639, 17.474], [-14.187, 6.668, 16.019], [-14.144, 6.593, 19.164], [-9.233, 2.019, 17.458], [-9.225, 3.954, 15.974], [-9.319, 3.88, 19.159], [-11.054, 4.741, 17.493], [-11.03, 6.676, 15.879], [-10.958, 6.645, 19.154], [-12.565, 7.702, 17.518], [-12.584, 9.529, 15.841], [-12.564, 9.471, 19.29], [-7.593, 4.836, 17.567], [-7.716, 6.614, 15.924], [-7.749, 6.673, 19.28], [-9.307, 7.554, 17.493], [-9.415, 9.427, 15.896], [-9.321, 9.456, 19.158], [-11.032, 10.367, 17.526], [-10.823, 12.211, 15.886], [-10.895, 12.273, 19.173], [-4.502, 4.823, 17.569], [-4.461, 6.695, 16.015], [-4.435, 6.694, 19.257], [-6.126, 7.515, 17.562], [-6.06, 9.355, 15.945], [-6.024, 9.481, 19.141], [-7.684, 10.35, 17.462], [-7.623, 12.158, 15.794], [-7.658, 12.221, 19.138], [-9.26, 13.212, 17.49], [-9.228, 15.072, 15.927], [-9.282, 15.013, 19.268], [-2.486, 8.082, 13.912], [-4.442, 6.211, 13.68], [-1.429, 5.426, 13.834], [-6.615, 4.257, 13.691], [-3.69, 3.589, 13.765], [-0.546, 2.812, 13.768], [-8.96, 2.079, 14.257], [-6.003, 1.715, 14.142], [-2.941, 0.991, 13.794], [-0.175, -0.132, 13.748], [-7.646, -0.739, 14.022], [-4.615, -1.032, 14.217], [-2.055, -1.997, 13.703], [-6.442, -3.437, 14.12], [-3.901, -4.093, 13.687], [-6.096, -6.414, 13.728], [-9.295, -1.167, 11.579], [-3.233, 5.133, 11.579], [-8.487, -3.966, 11.579], [-5.254, 3.033, 11.579], [-2.425, 2.333, 11.579], [-7.678, -6.766, 11.579], [-7.274, 0.933, 11.579], [-4.445, 0.233, 11.579], [-1.616, -0.467, 11.579], [-10.103, 1.633, 11.579], [-6.466, -1.867, 11.579], [-3.637, -2.566, 11.579], [-4.041, 7.933, 11.579], [-5.658, -4.666, 11.579], [-6.062, 5.833, 11.579], [-8.082, 3.733, 11.579], [-2.425, 8.4, 9.179], [-4.445, 6.3, 9.179], [-1.616, 5.6, 9.179], [-6.466, 4.2, 9.179], [-3.637, 3.5, 9.179], [-0.808, 2.8, 9.179], [-8.487, 2.1, 9.179], [-5.658, 1.4, 9.179], [-2.829, 0.7, 9.179], [0.0, 0.0, 9.179], [-7.678, -0.7, 9.179], [-4.85, -1.4, 9.179], [-2.021, -2.1, 9.179], [-6.87, -3.5, 9.179], [-4.041, -4.2, 9.179], [-6.062, -6.3, 9.179], [-9.295, -1.167, 7.013], [-3.233, 5.133, 7.013], [-8.487, -3.966, 7.013], [-5.254, 3.033, 7.013], [-2.425, 2.333, 7.013], [-7.678, -6.766, 7.013], [-7.274, 0.933, 7.013], [-4.445, 0.233, 7.013], [-1.616, -0.467, 7.013], [-10.103, 1.633, 7.013], [-6.466, -1.867, 7.013], [-3.637, -2.566, 7.013], [-4.041, 7.933, 7.013], [-5.658, -4.666, 7.013], [-6.062, 5.833, 7.013], [-8.082, 3.733, 7.013]]}}, {"contact_thickness": "5 planes", "contact_strains": [-0.0047, -0.0047], "area_A2": 117.67, "weight": 0.5, "values": {"electron_barrier_eV": 0.728, "hole_barrier_eV": 1.202, "work_function_of_slab_underside_eV": 4.656, "vacuum_level_change_on_adding_sheet_eV": -0.663, "rigid_work_of_separation_J_per_m2": 2.285, "spacing_between_outer_planes_A": 2.021}, "largest_force_eV_per_A": 0.035, "structure_from_learned_potential": {"cell_A": [[-3.233, 11.199, 0.0], [-8.082, -8.4, 0.0], [0.0, 0.0, 28.605]], "symbols": ["W", "S", "Se", "W", "S", "Se", "W", "S", "Se", "W", "S", "Se", "W", "S", "Se", "W", "S", "Se", "W", "S", "Se", "W", "S", "Se", "W", "S", "Se", "W", "S", "Se", "W", "S", "Se", "W", "S", "Se", "W", "S", "Se", "Ti", "Ti", "Ti", "Ti", "Ti", "Ti", "Ti", "Ti", "Ti", "Ti", "Ti", "Ti", "Ti", "Ti", "Ti", "Ti", "Ti", "Ti", "Ti", "Ti", "Ti", "Ti", "Ti", "Ti", "Ti", "Ti", "Ti", "Ti", "Ti", "Ti", "Ti", "Ti", "Ti", "Ti", "Ti", "Ti", "Ti", "Ti", "Ti", "Ti", "Ti", "Ti", "Ti", "Ti", "Ti", "Ti", "Ti", "Ti", "Ti", "Ti", "Ti", "Ti", "Ti", "Ti", "Ti", "Ti", "Ti", "Ti", "Ti", "Ti", "Ti", "Ti", "Ti", "Ti", "Ti", "Ti", "Ti", "Ti", "Ti", "Ti", "Ti", "Ti", "Ti", "Ti", "Ti", "Ti", "Ti", "Ti", "Ti", "Ti"], "positions_A": [[-9.34, 4.079, 19.855], [-9.311, 6.024, 18.214], [-9.309, 5.934, 21.538], [-10.957, 6.819, 19.849], [-10.947, 8.664, 18.179], [-10.934, 8.688, 21.498], [-12.557, 9.57, 19.792], [-12.516, 11.476, 18.194], [-12.506, 11.434, 21.493], [-7.671, 6.84, 19.828], [-7.555, 8.695, 18.227], [-7.671, 8.682, 21.526], [-9.288, 9.567, 19.804], [-9.306, 11.418, 18.195], [-9.346, 11.421, 21.505], [-10.926, 12.411, 19.8], [-11.024, 14.342, 18.209], [-10.968, 14.256, 21.517], [-5.988, 9.573, 19.879], [-6.017, 11.436, 18.375], [-6.09, 11.426, 21.605], [-7.71, 12.343, 19.869], [-7.839, 14.15, 18.228], [-7.757, 14.215, 21.55], [-9.361, 15.167, 19.831], [-9.299, 17.044, 18.26], [-9.302, 17.051, 21.513], [-2.806, 9.597, 19.852], [-2.869, 11.532, 18.352], [-2.804, 11.455, 21.585], [-4.464, 12.39, 19.95], [-4.514, 14.198, 18.345], [-4.475, 14.287, 21.589], [-6.138, 15.109, 19.857], [-6.098, 16.92, 18.202], [-6.053, 17.015, 21.508], [-7.653, 17.952, 19.828], [-7.561, 19.787, 18.23], [-7.619, 19.813, 21.548], [-2.561, 8.463, 16.192], [-4.498, 6.481, 16.471], [-1.504, 5.736, 16.18], [-6.247, 4.138, 16.499], [-3.285, 3.742, 16.436], [-0.715, 2.732, 16.067], [-8.384, 1.933, 16.19], [-5.457, 1.492, 16.206], [-2.827, 0.747, 16.066], [-0.052, -0.079, 16.068], [-7.658, -0.705, 16.294], [-5.003, -1.409, 16.183], [-2.318, -2.044, 16.287], [-6.87, -3.697, 16.195], [-4.214, -4.359, 16.505], [-5.999, -6.714, 16.418], [-9.295, -1.167, 13.938], [-3.233, 5.133, 13.938], [-8.487, -3.966, 13.938], [-5.254, 3.033, 13.938], [-2.425, 2.333, 13.938], [-7.678, -6.766, 13.938], [-7.274, 0.933, 13.938], [-4.445, 0.233, 13.938], [-1.616, -0.467, 13.938], [-10.103, 1.633, 13.938], [-6.466, -1.867, 13.938], [-3.637, -2.566, 13.938], [-4.041, 7.933, 13.938], [-5.658, -4.666, 13.938], [-6.062, 5.833, 13.938], [-8.082, 3.733, 13.938], [-2.425, 8.4, 11.591], [-4.445, 6.3, 11.591], [-1.616, 5.6, 11.591], [-6.466, 4.2, 11.591], [-3.637, 3.5, 11.591], [-0.808, 2.8, 11.591], [-8.487, 2.1, 11.591], [-5.658, 1.4, 11.591], [-2.829, 0.7, 11.591], [0.0, 0.0, 11.591], [-7.678, -0.7, 11.591], [-4.85, -1.4, 11.591], [-2.021, -2.1, 11.591], [-6.87, -3.5, 11.591], [-4.041, -4.2, 11.591], [-6.062, -6.3, 11.591], [-9.295, -1.167, 9.188], [-3.233, 5.133, 9.188], [-8.487, -3.966, 9.188], [-5.254, 3.033, 9.188], [-2.425, 2.333, 9.188], [-7.678, -6.766, 9.188], [-7.274, 0.933, 9.188], [-4.445, 0.233, 9.188], [-1.616, -0.467, 9.188], [-10.103, 1.633, 9.188], [-6.466, -1.867, 9.188], [-3.637, -2.566, 9.188], [-4.041, 7.933, 9.188], [-5.658, -4.666, 9.188], [-6.062, 5.833, 9.188], [-8.082, 3.733, 9.188], [-2.425, 8.4, 7.0], [-4.445, 6.3, 7.0], [-1.616, 5.6, 7.0], [-6.466, 4.2, 7.0], [-3.637, 3.5, 7.0], [-0.808, 2.8, 7.0], [-8.487, 2.1, 7.0], [-5.658, 1.4, 7.0], [-2.829, 0.7, 7.0], [0.0, 0.0, 7.0], [-7.678, -0.7, 7.0], [-4.85, -1.4, 7.0], [-2.021, -2.1, 7.0], [-6.87, -3.5, 7.0], [-4.041, -4.2, 7.0], [-6.062, -6.3, 7.0]]}, "structure_after_dft": {"cell_A": [[-3.233, 11.199, 0.0], [-8.082, -8.4, 0.0], [0.0, 0.0, 28.605]], "symbols": ["W", "S", "Se", "W", "S", "Se", "W", "S", "Se", "W", "S", "Se", "W", "S", "Se", "W", "S", "Se", "W", "S", "Se", "W", "S", "Se", "W", "S", "Se", "W", "S", "Se", "W", "S", "Se", "W", "S", "Se", "W", "S", "Se", "Ti", "Ti", "Ti", "Ti", "Ti", "Ti", "Ti", "Ti", "Ti", "Ti", "Ti", "Ti", "Ti", "Ti", "Ti", "Ti", "Ti", "Ti", "Ti", "Ti", "Ti", "Ti", "Ti", "Ti", "Ti", "Ti", "Ti", "Ti", "Ti", "Ti", "Ti", "Ti", "Ti", "Ti", "Ti", "Ti", "Ti", "Ti", "Ti", "Ti", "Ti", "Ti", "Ti", "Ti", "Ti", "Ti", "Ti", "Ti", "Ti", "Ti", "Ti", "Ti", "Ti", "Ti", "Ti", "Ti", "Ti", "Ti", "Ti", "Ti", "Ti", "Ti", "Ti", "Ti", "Ti", "Ti", "Ti", "Ti", "Ti", "Ti", "Ti", "Ti", "Ti", "Ti", "Ti", "Ti", "Ti", "Ti", "Ti", "Ti"], "positions_A": [[-9.671, 3.994, 19.903], [-9.606, 6.004, 18.154], [-9.664, 5.944, 21.479], [-11.274, 6.968, 19.816], [-11.244, 8.736, 18.058], [-11.281, 8.67, 21.64], [-12.814, 9.46, 19.844], [-12.937, 11.482, 18.394], [-12.899, 11.41, 21.535], [-7.984, 6.851, 19.828], [-7.979, 8.785, 18.336], [-8.069, 8.695, 21.541], [-9.78, 9.585, 19.871], [-9.765, 11.489, 18.26], [-9.708, 11.462, 21.559], [-11.29, 12.489, 19.897], [-11.375, 14.334, 18.231], [-11.311, 14.298, 21.626], [-6.354, 9.642, 19.942], [-6.453, 11.436, 18.329], [-6.494, 11.487, 21.652], [-8.076, 12.36, 19.874], [-8.174, 14.222, 18.242], [-8.085, 14.274, 21.522], [-9.765, 15.198, 19.869], [-9.584, 17.049, 18.234], [-9.652, 17.086, 21.534], [-3.254, 9.656, 19.944], [-3.229, 11.504, 18.383], [-3.189, 11.499, 21.662], [-4.846, 12.33, 19.95], [-4.828, 14.171, 18.315], [-4.793, 14.304, 21.518], [-6.454, 15.178, 19.833], [-6.385, 16.973, 18.163], [-6.416, 17.036, 21.52], [-8.008, 18.005, 19.854], [-7.979, 19.88, 18.292], [-8.032, 19.816, 21.628], [-2.509, 8.496, 16.151], [-4.743, 6.558, 16.503], [-1.714, 5.873, 16.185], [-6.436, 4.092, 16.448], [-3.388, 3.816, 16.573], [-0.833, 2.867, 16.078], [-8.347, 1.963, 16.16], [-5.334, 1.427, 16.368], [-2.7, 0.771, 16.073], [-0.028, -0.07, 16.03], [-7.479, -0.695, 16.144], [-4.912, -1.541, 16.108], [-2.179, -2.056, 16.075], [-7.024, -3.636, 16.128], [-4.48, -4.253, 16.612], [-6.115, -6.559, 16.193], [-9.295, -1.167, 13.923], [-3.233, 5.133, 13.923], [-8.487, -3.966, 13.923], [-5.254, 3.033, 13.923], [-2.425, 2.333, 13.923], [-7.678, -6.766, 13.923], [-7.274, 0.933, 13.923], [-4.445, 0.233, 13.923], [-1.616, -0.467, 13.923], [-10.103, 1.633, 13.923], [-6.466, -1.867, 13.923], [-3.637, -2.566, 13.923], [-4.041, 7.933, 13.923], [-5.658, -4.666, 13.923], [-6.062, 5.833, 13.923], [-8.082, 3.733, 13.923], [-2.425, 8.4, 11.614], [-4.445, 6.3, 11.614], [-1.616, 5.6, 11.614], [-6.466, 4.2, 11.614], [-3.637, 3.5, 11.614], [-0.808, 2.8, 11.614], [-8.487, 2.1, 11.614], [-5.658, 1.4, 11.614], [-2.829, 0.7, 11.614], [0.0, 0.0, 11.614], [-7.678, -0.7, 11.614], [-4.85, -1.4, 11.614], [-2.021, -2.1, 11.614], [-6.87, -3.5, 11.614], [-4.041, -4.2, 11.614], [-6.062, -6.3, 11.614], [-9.295, -1.167, 9.226], [-3.233, 5.133, 9.226], [-8.487, -3.966, 9.226], [-5.254, 3.033, 9.226], [-2.425, 2.333, 9.226], [-7.678, -6.766, 9.226], [-7.274, 0.933, 9.226], [-4.445, 0.233, 9.226], [-1.616, -0.467, 9.226], [-10.103, 1.633, 9.226], [-6.466, -1.867, 9.226], [-3.637, -2.566, 9.226], [-4.041, 7.933, 9.226], [-5.658, -4.666, 9.226], [-6.062, 5.833, 9.226], [-8.082, 3.733, 9.226], [-2.425, 8.4, 7.06], [-4.445, 6.3, 7.06], [-1.616, 5.6, 7.06], [-6.466, 4.2, 7.06], [-3.637, 3.5, 7.06], [-0.808, 2.8, 7.06], [-8.487, 2.1, 7.06], [-5.658, 1.4, 7.06], [-2.829, 0.7, 7.06], [0.0, 0.0, 7.06], [-7.678, -0.7, 7.06], [-4.85, -1.4, 7.06], [-2.021, -2.1, 7.06], [-6.87, -3.5, 7.06], [-4.041, -4.2, 7.06], [-6.062, -6.3, 7.06]]}}], "notes_on_the_results": {"notes": ["in the first cell, the contact's top atoms have rearranged, by up to 0.60 Å over the learned potential's relaxation and DFT's, while the slab's underside was held flat, so the barriers and the step in the vacuum level include any change that this makes in the contact", "in the second cell, the contact's top atoms have rearranged, by up to 0.56 Å over the learned potential's relaxation and DFT's, while the slab's underside was held flat, so the barriers and the step in the vacuum level include any change that this makes in the contact", "the sheet is polar, so its ionisation energy and affinity are those of the side that faces the contact; on the free sheet's far side the vacuum level differs from that side's by −0.71 eV, in r²SCAN", "a bond in the sheet has changed by over 10%, so the barriers only say where the free sheet's edges would lie"]}, "run_times": ["starting structure from the learned potential PET-MAD, 2 runs (103 to 119 atoms): 97 to 118 s each on 16 vCPUs (AMD EPYC).", "r²SCAN+rVV10 relaxation in our DFT code, 2 runs (103 to 119 atoms): 1,692 to 1,992 s each on 60 vCPUs (AMD EPYC, Intel Xeon).", "r²SCAN+rVV10 single point in our DFT code, 2 runs (103 to 119 atoms): 249 to 260 s each on 60 vCPUs (Intel Xeon).", "r²SCAN+rVV10 single points on the whole and its two parts in our DFT code, 2 runs (103 to 119 atoms): 309 to 611 s each on 60 vCPUs (Intel Xeon)."]}